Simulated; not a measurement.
{"formula": "Ce5Tl3", "space_group": "I4/mcm", "property": "Bader charges", "method": {"name": "r²SCAN, with Bader's analysis of the density", "program": "our DFT code", "known_error": "In our tests on over 100 crystals, our DFT code's and VASP's mean charges of an element differed by 0.01 e in the median, and by about 0.3 e at most, in perchlorates, where our DFT code's match a calculation with all the electrons."}, "notes": ["Sites are numbered by element in the order of the structure's list, and are given only where an element's atoms differ by 0.05 e or more.", "A Bader charge is not an oxidation state: in a salt it's usually smaller, and in an alloy it also counts how the atoms share the space.", "Our own script averages the atoms' charges, and gives any maximum of the density on a bond between two like atoms of a non-metal or metalloid to those atoms.", "Electrons between the atoms, as in an electride, count as an atom's unless the density has a maximum there.", "The values leave out spin–orbit coupling.", "The remaining notes are on the crystal's structure and ground state.", "r²SCAN leaves the 4f electron of trivalent Ce at the Fermi level, which can make an insulator a metal. A partly filled 4f shell has several states in r²SCAN, and a calculation can end in one that is up to 0.1 eV per atom above the lowest.", "r²SCAN can give a metal moments that are too large, or that the real one lacks, and can choose the wrong order."], "caution": "The crystal's structure or ground state is in some doubt; see the notes after the results.", "structure": {"cell": {"a": 12.742, "c": 6.167}, "sites": [["Ce", "4b", 0, 0.5, 0.25], ["Ce", "16k", 0.0866, 0.222, 0], ["Tl", "4a", 0, 0, 0.25], ["Tl", "8h", 0.1598, 0.6598, 0]], "relaxed_in": "r²SCAN", "starting_structure": "a calculated one from the Open Quantum Materials Database"}, "values": {"mean_charges_e": {"Ce": 1.03, "Tl": -1.72}, "charges_of_unlike_sites_e": {"Ce1": 0.66, "Ce2": 1.13, "Tl1": -1.44, "Tl2": -1.87}, "mean_basin_volumes_Å3": {"Ce": 26.8, "Tl": 38.7}}, "ground_state": {"method": "r²SCAN", "program": "our DFT code", "energy_above_hull_meV_per_atom": 0, "magnetic_order": "ferromagnetic"}, "notes_on_the_results": {"notes": ["The remaining notes are on the crystal's structure and ground state.", "Learned potentials relaxed some other structures of this formula and put them higher, and DFT didn't calculate them, so one may still be lower."]}, "run_times": {"this_property": ["Our DFT code, r²SCAN single point with Bader charges (16 atoms, 180 k-points, spin-polarised): 2.9 min on 16 vCPUs (AMD EPYC)."]}}